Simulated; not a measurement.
{"formula": "PdIrTe4", "space_group": "P2/m", "property": "relaxed structure and formation energy", "method": {"name": "r²SCAN+rVV10", "program": "dft", "known_error": "On layered crystals in our tests, it missed measured formation enthalpies by 0.08 eV per atom and volumes by 1.9% on average. Its competing phases and elements may have used any of our builds. Put on one zero, their energies agreed within 0.13 meV per atom in nine of ten, but about one magnetic run in fifty ended in another state."}, "notes": ["The values with spin–orbit coupling rest on a further run, with no atom moved. All the others leave it out.", "The hull is built from a list of measured and predicted phases of these elements, in the same method. Most of those were relaxed by a learned potential and then loosely by DFT, which in a few left the potential's cell as it was.", "In our tests the cohesive energies of 22 transition metals missed by 0.4 eV per atom on average, and a compound carries its elements' errors in proportion.", "The states at the Fermi level are averaged over about 0.1 eV.", "A label such as Te1 counts that element's sites, in the structure's order.", "The formation energy is relative to fcc Pd (ferromagnetic in r²SCAN+rVV10, unlike the real metal; the moments lower that metal by about 10 meV per Pd atom), fcc Ir and trigonal Te.", "Our list of phases has no other structure of this formula, so none was compared."], "caution": "Some of these results are doubtful; see the notes after them.", "values": {"formation_energy_eV_per_atom": -0.348, "energy_above_hull_meV_per_atom": 1, "cohesive_energy_eV_per_atom": 4.02, "band_gap_eV": 0.0, "states_at_fermi_level_per_eV_per_atom": 0.33, "unenhanced_sommerfeld_coefficient_mJ_per_K2_per_mol_of_atoms": 0.77, "density_g_per_cm3": 9.12, "volume_Å3_per_atom": 24.56, "magnetic_order": "none", "formation_energy_with_spin_orbit_eV_per_atom": -0.339, "band_gap_with_spin_orbit_eV": 0.0, "states_at_fermi_level_with_spin_orbit_per_eV_per_atom": 0.33, "dimensions_of_bonding": 2, "is_polar": false, "nearest_neighbours_Å": {"Ir–Te": 2.64, "Pd–Te": 2.68}, "neighbours": {"Pd": "6 Te (4 at 2.68 and 2 at 2.77 Å) [PdTe₆ octahedron, angles 82 to 98°]", "Ir": "6 Te (2 at 2.64 and 4 at 2.66 Å) [IrTe₆ octahedron, angles 82 to 98°]", "Te1": "2 Ir at 2.66 Å and 1 Pd at 2.77 Å", "Te2": "1 Ir at 2.64 Å and 2 Pd at 2.68 Å"}, "lowest_mixture_of_other_formulas": [{"formula": "Pd2IrTe6", "space_group": "P-31m", "share_of_atoms": 0.75, "formation_energy_eV_per_atom": -0.351, "structure_is_by_analogy": true}, {"formula": "IrTe2", "space_group": "C2/m", "share_of_atoms": 0.25, "formation_energy_eV_per_atom": -0.341, "structure_is_from": "the Materials Project"}], "energy_above_that_mixture_meV_per_atom": 1}, "structure": {"cell": {"a": 5.288, "b": 4.011, "c": 8.646, "beta": 126.52}, "sites": [["Pd", "1a", 0, 0, 0], ["Ir", "1h", 0.5, 0.5, 0.5], ["Te", "2m", 0.0891, 0, 0.3502], ["Te", "2n", 0.4162, 0.5, 0.1667]], "relaxed_in": "r²SCAN+rVV10", "before_relaxation": {"source": "a calculated one from the Alexandria database", "space_group": "P2/m", "cell": {"a": 6.7, "b": 4.118, "c": 7.025, "beta": 118.43}, "sites": [["Pd", "1a", 0, 0, 0], ["Ir", "1h", 0.5, 0.5, 0.5], ["Te", "2m", 0.2191, 0, 0.4402], ["Te", "2n", 0.2948, 0.5, 0.0691]]}}, "notes_on_the_results": {"notes": ["DFT reaches this structure both by itself and after a learned potential has taken the relaxation's first steps. No distortion of lower symmetry was looked for, except any that an order of spins or orbitals brings, so the crystal may be unstable against one.", "The crystal's relaxation moved far from the starting structure.", "Through its 6 Te, Pd shares edges with 2 Pd and 4 Ir. Through its 6 Te, Ir shares edges with 4 Pd and 2 Ir.", "The strongest bonds, judged by their lengths, form layers, and the shortest contact between those is Te–Te at 3.24 Å.", "The relaxed crystal is itself among the listed phases, one built by analogy with a form of AuIrTe₄.", "No lower state came from starting with parallel spins."]}, "run_times": {"relaxation_and_ground_state": ["The learned potential PET-MAD, first guess at the structure, which DFT may not use (6 atoms): 15 s on 4 vCPUs (AMD EPYC).", "r²SCAN+rVV10 single point, 3 runs (6 atoms): from 9 s (224 k-points, light settings) to 15 s (60 k-points, spin-polarised) on 4 vCPUs, summing to 38 s.", "r²SCAN+rVV10 single point, 2 runs (6 atoms, 224 k-points, spin-polarised, light settings): 5 to 6 s each on 16 vCPUs (AMD EPYC).", "r²SCAN+rVV10 relaxation, 6 runs (6 atoms): from 12 s (96 k-points, 10 steps) to 33 s (240 k-points, 17 steps) on 16 vCPUs, summing to 2.2 min.", "r²SCAN+rVV10 relaxation (6 atoms, 96 k-points, 5 steps): 16 s on 4 vCPUs (Intel Xeon).", "r²SCAN+rVV10 single point with band energies (6 atoms, 320 k-points, bands at 420 k-points): 8 s on 16 vCPUs (AMD EPYC).", "r²SCAN+rVV10 single point with density of states (6 atoms, 144 k-points, 1,152-point k-mesh for the density of states): 8 s on 16 vCPUs (AMD EPYC).", "r²SCAN+rVV10+SOC single point with density of states (6 atoms, 144 k-points, 1,152-point k-mesh for the density of states): 25 s on 16 vCPUs (AMD EPYC).", "Together these used 54 vCPU-minutes."]}}